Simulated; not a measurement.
{"formula": "NaPtO3", "space_group": "R-3", "property": "plasma frequency and Fermi velocity", "method": {"name": "r²SCAN", "program": "The DFT code and BoltzTraP2 26.3.1", "known_error": "In our tests on 28 metals, its plasma frequencies missed the measured ones by 13% in the median and were mostly too high, most of all in the magnets Fe and FeSn, at 1.7 and 2.6 times the measured."}, "notes": ["BoltzTraP2 interpolated the bands from 7158 irreducible k-points. The sums over the Fermi surface are at 300 K, without spin–orbit coupling. The plasma frequency is Drude's, unscreened. All electrons are taken to have one mean free path λ, which isn't calculated. Correlations that make electrons heavier are left out.", "These are the figures of the magnetic order that is given, and can change much with that order.", "The remaining notes are on the crystal's structure and ground state.", "Without a U, r²SCAN can turn an insulating oxide or halide with moments into a metal.", "The magnetic orders were compared without spin–orbit coupling, which is strong on Pt, and can change which is lowest.", "r²SCAN can give a metal moments that are too large, or that the real one lacks, and can choose the wrong order."], "caution": "Some of these results are doubtful; see the notes after them.", "structure": {"cell": {"a": 5.276, "c": 15.624}, "sites": [["Na", "6c", 0, 0, 0.1415], ["Pt", "6c", 0, 0, 0.3361], ["O", "18f", 0.0078, 0.3809, 0.9304]], "relaxed_in": "r²SCAN", "starting_structure": "a calculated one from the Open Quantum Materials Database"}, "values": {"plasma_frequency_eV": 0.58, "rms_fermi_velocity_1e5_m_per_s": 1.79, "resistivity_times_mean_free_path_1e-16_ohm_m2": 293, "lowest_plasma_frequency_eV": 0.09, "highest_plasma_frequency_eV": 0.71, "resistivity_times_mean_free_path_along_best_axis_1e-16_ohm_m2": 198, "resistivity_times_mean_free_path_along_worst_axis_1e-16_ohm_m2": null, "spin_polarisation_of_current_percent": -99}, "ground_state": {"method": "r²SCAN", "program": "dft", "energy_above_hull_meV_per_atom": 40, "magnetic_order": "ferromagnetic", "kind_of_order_is_decided_in_this_method": false}, "notes_on_the_results": {"notes": ["The plasma frequency is 0.71 eV in the ab plane and 0.09 along c, with a root mean square of 0.58.", "The resistivity times λ is 198 × 10⁻¹⁶ Ω m² in the ab plane and 6700 along c, with a harmonic mean of 293. A product of over 999 isn't given as a value, since it is only rough, and the k-mesh's noise can make it far too low.", "The mean plasma frequency is 0.04 eV for the majority spin and 0.58 eV for the minority spin, which add in squares. In these sums the two spins have 0.00 and 0.05 states per eV and atom. With one relaxation time, the current's spin polarisation is 99%, in favour of the minority spin.", "A plasma frequency under 0.2 eV may be mostly the k-mesh's noise.", "In this method it has few carriers, whose number rests on a slight overlap of the bands, so these figures are only rough.", "The remaining notes are on the crystal's structure and ground state.", "The magnetic order is undecided, since the lowest states are too close to rank with confidence.", "The Pt ions lie on a symmetry axis and, by a rough count from the net moment, may have their d level partly filled, and no run started from a Jahn–Teller distortion that alternates from ion to ion. So r²SCAN could have missed a gap that needs such a distortion, or an order of the orbitals or charges.", "Spin–orbit coupling takes the ground state's density of states at the Fermi level from 0.08 to 0.29 per eV per atom."]}, "run_times": {"this_property": ["r²SCAN single point with band energies, 16 runs (10 atoms, 800 k-points, spin-polarised): from 12 s (bands at 114 k-points) to 87 s (bands at 1,045 k-points) on 16 vCPUs, summing to 9.3 min.", "BoltzTraP2, band interpolation and Boltzmann transport, 4 runs (10 atoms, 7 bands): from 4 s (114 irreducible k-points) to 21 s (2,091 irreducible k-points) on 4 vCPUs, summing to 35 s.", "BoltzTraP2, band interpolation and Boltzmann transport (10 atoms, 7 bands, 7,158 irreducible k-points): 3.2 min on 32 vCPUs (AMD EPYC).", "Together these used 4.2 vCPU-hours."]}}